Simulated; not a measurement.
{"formula": "BaGa2Al2", "space_group": "I4/mmm", "property": "Bader charges", "method": {"name": "r²SCAN, with Bader's analysis of the density", "program": "our DFT code", "known_error": "In our tests on over 100 crystals, our DFT code's and VASP's mean charges of an element differed by 0.01 e in the median, and by about 0.3 e at most, in perchlorates, where our DFT code's match a calculation with all the electrons."}, "notes": ["A Bader charge is not an oxidation state: in a salt it's usually smaller, and in an alloy it also counts how the atoms share the space.", "Our own script averages the atoms' charges, and gives any maximum of the density on a bond between two like atoms of a non-metal or metalloid to those atoms.", "Electrons between the atoms, as in an electride, count as an atom's unless the density has a maximum there."], "caution": "The crystal's structure or ground state is in some doubt; see the notes after the results.", "structure": {"cell": {"a": 4.607, "c": 10.885}, "sites": [["Ba", "2a", 0, 0, 0], ["Ga", "4d", 0, 0.5, 0.25], ["Al", "4e", 0, 0, 0.3759]], "relaxed_in": "r²SCAN", "starting_structure": "a calculated one from the Alexandria database"}, "values": {"mean_charges_e": {"Ba": 1.19, "Ga": -1.02, "Al": 0.43}, "mean_basin_volumes_Å3": {"Ba": 26.5, "Ga": 26.3, "Al": 18.2}}, "ground_state": {"method": "r²SCAN", "program": "our DFT code", "energy_above_hull_meV_per_atom": 42, "magnetic_order": "none"}, "notes_on_the_results": {"notes": ["The remaining notes are on the crystal's structure and ground state.", "The crystal lies 42 meV per atom above another structure of this formula, one from the Materials Project in space group I4/mmm too but with its atoms arranged differently."]}, "run_times": {"this_property": ["Our DFT code, r²SCAN single point with Bader charges (5 atoms, 864 k-points): 9 s on 4 vCPUs (AMD EPYC)."]}}